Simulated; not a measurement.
{"formula": "Sn2Ta2O7", "space_group": "Fd-3m", "property": "the gap's shift by zero-point motion and by warming, and its slope", "method": {"name": "the gap with temperature, starting from the crystal as relaxed in r²SCAN", "program": "VASP 6.6.1; our DFT code; the learned potential PET-OMAD; the learned potential PET-MAD", "settings": {"functional": "r2SCAN"}, "run_in": "r²SCAN", "in_general": "Second-order perturbation theory (Allen, Heine and Cardona, non-adiabatic) shifts the ground state's band edges by PBEsol's or r²SCAN's harmonic phonons, corrected for long polar waves. Thermal expansion comes from a learned potential, which relaxes the crystal itself, and its effect from the ground state's method. Anharmonicity, spin–orbit coupling and excitons are omitted. PBE's zero-point shifts mostly lie within 25% of measured ones (Miglio and others, 2020), and slopes are usually too gentle. A run that names no functional takes r²SCAN where the tool allows that for the crystal, and otherwise PBEsol. In our tests on 15 crystals, r²SCAN's zero-point shifts were 40% over measured ones at the median. PBEsol's shifts are ABINIT's or Quantum ESPRESSO 7.5's, with our own pseudopotentials. r²SCAN's are VASP's, from displaced supercells. Our scripts join the sums and work out α, the expansion, supercells' force constants and, outside ABINIT, the longest waves."}, "structure": {"origin_choice": 2, "cell": {"a": 10.629}, "sites": [["Sn", "16c", 0, 0, 0], ["Ta", "16d", 0.5, 0.5, 0.5], ["O", "8a", 0.125, 0.125, 0.125], ["O", "48f", 0.4377, 0.125, 0.125]], "relaxed_in": "r²SCAN", "starting_structure": "a calculated one from the Materials Project"}, "values": {"zero-point_shift_of_the_gap_with_r²SCAN's_phonons_in_meV": null, "shift_of_the_gap_at_300_K_from_the_static_crystal's_with_r²SCAN's_phonons_in_meV": null, "change_of_the_gap_with_temperature_near_300_K_with_r²SCAN's_phonons_in_meV/K": null, "change_of_the_gap_with_temperature_near_300_K_at_a_fixed_lattice_with_r²SCAN's_phonons_in_meV/K": null, "zero-point_shift_of_the_gap_at_a_fixed_lattice_with_r²SCAN's_phonons_in_meV": null, "shift_of_the_gap_at_300_K_at_a_fixed_lattice_with_r²SCAN's_phonons_in_meV": null, "band_gap_at_300_K_with_r²SCAN's_phonons_in_eV": null, "Fröhlich_coupling_α_of_the_more_strongly_coupled_carrier_with_r²SCAN's_phonons": null}, "notes_on_the_results": {"notes": ["The gap with temperature, by the non-adiabatic theory of Allen, Heine and Cardona in VASP, with r²SCAN's electrons and harmonic phonons in the ground state's own cell: no result. In r²SCAN it has an imaginary phonon, of 27i meV, away from Γ, so there are no harmonic vibrations to average over. That phonon's wave vector is (1, 0, 0), in the reciprocal axes of the printed cell."]}, "run_times": {"this_calculation": ["Our DFT code, r²SCAN single point (22 atoms, 4×4×4 k-mesh): 5 s on 4 vCPUs (AMD EPYC).", "Our DFT code, r²SCAN DFPT permittivity and Born charges with their ground state (22 atoms, 4×4×4 k-mesh, further k-points of its own for the field's response): 15 s on 16 vCPUs (AMD EPYC).", "The learned potential PET-OMAD, relaxation, and quasi-harmonic phonons in supercells (22-atom unit cell): 1.9 min on 4 vCPUs (Intel Xeon).", "The learned potential PET-MAD, relaxation, and quasi-harmonic phonons in supercells (22-atom unit cell): 2.6 min on 4 vCPUs (Intel Xeon)."]}}